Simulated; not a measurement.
{"formula": "BiBr2Cl", "space_group": "C2/m", "property": "effective masses", "method": {"name": "r²SCAN+rVV10 without spin–orbit coupling or phonons, as the bare bands' conductivity masses, averaged over each edge's carriers at 300 K", "program": "The DFT code and BoltzTraP2 26.3.1", "known_error": "Without spin–orbit coupling, masses in compounds of Tl, Pb, Bi, Po or At can be far off, and in our tests on two lead chalcogenides were about four times the measured ones or more."}, "notes": ["The layers lie in the ab plane.", "A carrier's mass is the harmonic mean over directions.", "The distance to the next band is the least at one k-point, among the states within 0.1 eV of the edge.", "Spin–orbit coupling on its heavy atoms can change the masses markedly.", "Coordinates of k are in the reciprocal axes of the conventional cell.", "The remaining notes are on the crystal's structure and ground state.", "Without spin–orbit coupling, the gap in r²SCAN+rVV10 of a compound of Pb, Bi or Po can be far wider than the real one, as it is in PbTe and Bi₂Te₃.", "With spin–orbit coupling a gap in r²SCAN+rVV10 is usually too narrow, so it needn't be nearer the real one than the gap without."], "caution": "The crystal's structure or ground state is in some doubt; see the notes after the results.", "values": {"electron_mass_mₑ": 0.83, "electron_masses_by_direction_mₑ": {"along b": 0.5, "at 4° from a": 0.7, "at 4° from the normal to the ab plane": 4.6}, "electron_mass_within_layers_mₑ": 0.59, "electron_density_of_states_mass_mₑ": 1.1, "effective_density_of_conduction_states_at_300_K_per_cm3": 2.8e+19, "conduction_bottom_at": "zone-boundary point k = (0, 0, 0.5)", "distance_to_the_next_conduction_band_eV": 0.58, "hole_mass_mₑ": 1.4, "hole_masses_by_direction_mₑ": {"at 19° from c": 0.91, "at 19° from the normal to the bc plane": 1.6, "along b": 2.8}, "hole_mass_within_layers_mₑ": 1.7, "hole_density_of_states_mass_mₑ": 2.4, "effective_density_of_valence_states_at_300_K_per_cm3": 9.6e+19, "valence_top_at": "near k = (0.22, 0.05, 0.14)", "distance_to_the_next_valence_band_eV": 0.1}, "structure": {"cell": {"a": 7.15, "b": 12.079, "c": 6.732, "beta": 110.19}, "sites": [["Bi", "4g", 0, 0.1661, 0], ["Br", "8j", 0.2465, 0.1671, 0.7414], ["Cl", "4i", 0.2235, 0, 0.2469]], "relaxed_in": "r²SCAN+rVV10", "starting_structure": "a calculated one, made by putting other elements into a structure from the Materials Project or the Crystallography Open Database and relaxing it with the learned potential PET-OMat"}, "ground_state": {"method": "r²SCAN+rVV10", "program": "dft", "energy_above_hull_meV_per_atom": 13, "magnetic_order": "none"}, "notes_on_the_results": {"notes": ["The remaining notes are on the crystal's structure and ground state.", "Learned potentials relaxed some other structures of this formula and put them higher, and DFT didn't calculate them, so one may still be lower."]}, "run_times": {"this_property": ["r²SCAN+rVV10 single point with band energies, 5 runs (8 atoms, 36 k-points): from 4 s (bands at 68 k-points) to 11 s (bands at 277 k-points) on 16 vCPUs, summing to 42 s.", "r²SCAN+rVV10 single point with band energies (8 atoms, 36 k-points, bands at 1 k-point): 10 s on 4 vCPUs (Intel Xeon).", "BoltzTraP2, band interpolation and Boltzmann transport (8 atoms, 5 bands, 549 irreducible k-points): 7 s on 4 vCPUs (AMD EPYC).", "Together these used 12 vCPU-minutes."]}}